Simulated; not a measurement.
{"formula": "Rb2SnAsH", "space_group": "P2_1/m", "property": "relaxed structure and formation energy", "method": {"name": "r²SCAN+rVV10", "program": "dft"}, "notes": ["A learned potential took the relaxation's first steps, and DFT finished it. No distortion of lower symmetry was looked for, except any that an order of spins or orbitals brings, so the crystal may be unstable against one.", "The values with spin–orbit coupling rest on a further run, with no atom moved. All the others leave it out.", "The hull is built from a list of measured and predicted phases of these elements, in the same method. Most of those were relaxed by a learned potential and then loosely by DFT, which in a few left the potential's cell as it was.", "The formation energy leaves out zero-point energy, which matters with so much hydrogen.", "A label such as Rb1 counts that element's sites, in the structure's order.", "Our list of phases has no other structure of this formula, so none was compared."], "caution": "Some of these results are doubtful; see the notes after them.", "structure": {"cell": {"a": 6.907, "b": 4.174, "c": 10.957, "beta": 101.4}, "sites": [["Rb", "2e", 0.205, 0.25, 0.4016], ["Rb", "2e", 0.7183, 0.25, 0.9418], ["Sn", "2e", 0.685, 0.25, 0.3056], ["As", "2e", 0.1593, 0.25, 0.799], ["H", "2e", 0.4352, 0.25, 0.2071]], "relaxed_in": "r²SCAN+rVV10", "before_relaxation": {"source": "a calculated one from the Alexandria database", "space_group": "P2_1/m", "cell": {"a": 7.051, "b": 4.229, "c": 11.125, "beta": 102.09}, "sites": [["Rb", "2e", 0.2045, 0.25, 0.4007], ["Rb", "2e", 0.7188, 0.25, 0.9412], ["Sn", "2e", 0.6855, 0.25, 0.3065], ["As", "2e", 0.1632, 0.25, 0.7994], ["H", "2e", 0.4337, 0.25, 0.21]]}}, "values": {"formation_energy_eV_per_atom": -0.428, "energy_above_hull_meV_per_atom": 0, "cohesive_energy_eV_per_atom": 2.53, "band_gap_eV": 0.79, "gap_is_direct": true, "least_direct_gap_eV": 0.79, "density_g_per_cm3": 3.92, "volume_Å3_per_atom": 30.97, "magnetic_order": "none", "formation_energy_with_spin_orbit_eV_per_atom": -0.427, "band_gap_with_spin_orbit_eV": 0.78, "least_direct_gap_with_spin_orbit_eV": 0.78, "dimensions_of_bonding": 3, "is_polar": false, "nearest_neighbours_Å": {"Sn–H": 1.85, "Sn–As": 2.7, "Rb–H": 2.73}, "neighbours": {"Rb1": "1 H at 2.90 Å, 1 Sn at 3.54 Å and 2 As at 3.65 Å [RbHAs₂, with angles of 70 and 88°]", "Rb2": "2 H at 2.73 Å (100° apart) and 3 As (2 at 3.49 and 1 at 3.69 Å) [1 more As at 3.87 Å]", "Sn": "1 H at 1.85 Å and 2 As at 2.70 Å (As–Sn–As 101°) [SnHAs₂ trigonal pyramid]", "As": "2 Sn at 2.70 Å (101° apart) and 5 Rb (2 at 3.49, 2 at 3.65 and 1 at 3.69 Å)", "H": "1 Sn at 1.85 Å and 3 Rb (2 at 2.73 and 1 at 2.90 Å)"}, "lowest_mixture_of_other_formulas": [{"formula": "Rb6Sn3As5", "space_group": "Pmmn", "share_of_atoms": 0.4, "formation_energy_eV_per_atom": -0.561, "structure_is_by_analogy": true}, {"formula": "RbSnH", "space_group": "P2_1/m", "share_of_atoms": 0.343, "formation_energy_eV_per_atom": -0.278, "structure_is_from": "Alexandria"}, {"formula": "Rb2AsH", "space_group": "Cmcm", "share_of_atoms": 0.229, "formation_energy_eV_per_atom": -0.464, "structure_is_by_analogy": true}, {"formula": "H2", "space_group": "I4/mmm", "share_of_atoms": 0.029, "formation_energy_eV_per_atom": -0.004, "structure_is_from": "the Materials Project"}], "energy_above_that_mixture_meV_per_atom": -2}, "notes_on_the_results": {"notes": ["Through its 2 As and 1 H, Sn shares corners with 2 Sn (Sn–As–Sn 101°). That count leaves out Rb.", "The strongest bonds, judged by their lengths, form a three-dimensional network only if contacts that aren't among the listed neighbours are counted too, of which the shortest is Rb–Sn at 3.78 Å.", "The formation energy is relative to bcc Rb, grey Sn, grey As and H₂ molecules.", "The relaxed crystal is itself among the listed phases, one from Alexandria.", "No moments survive from a start with parallel spins.", "The band gap is direct, at the zone-boundary point k = (0.5, 0, −0.5). Here k is in the reciprocal axes of the conventional cell.", "At its size, the gap in r²SCAN+rVV10 is typically 20 to 40% too narrow, by our tests, and can be under half the real one."], "on_the_method": {"known_error": "On compounds with a large volume per atom in our tests, it missed measured formation enthalpies by 0.06 eV per atom and volumes by 1.7% on average. Its competing phases and elements may have used any of our builds. Put on one zero, their energies agreed within 0.13 meV per atom in nine of ten, but about one magnetic run in fifty ended in another state."}}, "run_times": {"relaxation_and_ground_state": ["The learned potential PET-MAD, first guess at the structure, which DFT may not use (10 atoms): 10 s on 4 vCPUs (AMD EPYC).", "r²SCAN+rVV10 single point, 2 runs (10 atoms, 36 k-points): 10 s and 23 s (spin-polarised) on 4 vCPUs (Intel Xeon).", "r²SCAN+rVV10 single point (10 atoms, 140 k-points): 8 s on 16 vCPUs (Intel Xeon).", "r²SCAN+rVV10 relaxation (10 atoms, 60 k-points, 6 steps): 12 s on 16 vCPUs (AMD EPYC).", "r²SCAN+rVV10 single point with band energies, 3 runs (10 atoms, 80 k-points): from 6 s (bands at 151 k-points) to 16 s (bands at 20 k-points) on 16 vCPUs, summing to 28 s.", "r²SCAN+rVV10+SOC single point with band energies (10 atoms, 36 k-points, bands at 13 k-points): 9 s on 16 vCPUs (AMD EPYC).", "Together these used 18 vCPU-minutes."]}}